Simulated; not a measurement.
{"property": "core-level binding energies and their shifts (XPS)", "surface": "hydroxylated anatase TiO₂(001), with 4.7 terminal OH per nm²", "species": "EtCOOH (propionic acid), adsorbed whole. 1 of its O is bonded to 1 Ti of the surface. It donates 1 hydrogen bond. Within the slab 1 Ti–O bond formed.", "structure_from": "r²SCAN+rVV10 in our DFT code relaxed it, after a search with a learned potential. It's the lowest structure found in which the adsorbate stays whole, and its reactions, which may lead lower, weren't searched for. In that functional it lies at -0.94 eV from the clean slab and the free adsorbate.", "series": ["Core levels after adsorption of the carboxylic acids, RCOOH, on hydroxylated anatase TiO₂(001), with 4.7 terminal OH per nm², changing the group R", "Core levels after adsorption of ethyl compounds, EtX, on hydroxylated anatase TiO₂(001), with 4.7 terminal OH per nm², changing the head group X", "Core levels after adsorption of EtCOOH on hydroxylated crystalline oxides, changing the oxide"], "slab": "The slab was cut from the bulk crystal, with 4 trilayers, of which the lowest 2 are held. Split water has opened every third row of its Ti–O–Ti bridges, at places that were sought with the learned potential PET-MAD and ranked in r²SCAN+rVV10. Its back has the same ending, which is held too. Here its cell has 18 H, 80 O, 36 Ti and 3 C in all, on 1.28 nm², which makes 0.78 of the added species per nm². The spacing of the opened rows is this cell's, and the slab leaves out the real clean face's reconstruction. One OH in six gives no hydrogen bond.", "definition": "A binding energy is the energy that takes one electron out of that atom's core shell, with the other electrons relaxed and the nuclei held, as in the main line of an X-ray photoelectron spectrum (XPS). It counts from the clean face's vacuum level, with the substrate's own lines held where they are on the clean face, as spectra are aligned in practice. A measured spectrum counts from the sample's Fermi level, and so lies several eV lower, so it's the distances between the lines here, the substrate's included, that compare with one. A shift is this line less the other, so that a positive one is a higher binding energy. Its initial-state part is the change in the depth of the shell's Kohn–Sham level without a hole, and its final-state part is the rest, which is negative where the hole is better screened. Satellites, multiplets and vibrations are left out.", "method": "Plane-wave PAW DFT in VASP 6.6.1, in r²SCAN, HSE06 and PBEsol, all on that one structure, with a cutoff of 450 eV, real-space projectors, Gaussian smearing of 0.05 eV, a shifted 2×2 mesh, and the Coulomb kernel cut off across the vacuum. The PAW files are H, O, Ti_sv and C. Each energy is the difference of two self-consistent total energies, with and without the hole (ΔSCF). The hole is spherical and has no spin, and the rest of the core is frozen. The runs have no spin. The electron leaves the slab. Our own classical correction turns the thin slab, with a hole in every cell, into a thick solid with one hole. It treats the hole as a charge in a layered dielectric (after Komsa and Pasquarello, Phys. Rev. Lett. 110, 095505, 2013), whose permittivity is the slab's own answer to a field in r²SCAN. With a hole the bands' fillings are held, with few or no empty bands, so VASP's warnings of too few bands and of their order are expected. The energy is minimised until a step gains under 3 meV, or for at most 16 steps (twice, if those still gain over 30), in PBEsol from the ground state's orbitals, and then in each other functional from the last one's. That aims at the state which grows out of the ground state, though where the hole pulls an empty level down, electrons can drift into it. HSE06 took one point of that mesh, plus r²SCAN's change from there to the whole mesh. Charges are Bader's, from critic2, and count the hole's own. They're only a rough guide to a shift, since a hole makes its atom's basin swell, and the border between two atoms of one element moves easily. So a species' gain of Bader electrons overstates what the hole draws from the slab, most of all where its atom is bonded to the surface. A bond here is a distance within about 0.4 Å of the sum of two covalent radii.", "scale": "The calculation gives only differences, so each functional is made to match one measured line of each element, which no shift depends on: O 1s at 539.9 eV in H2O gas (as given by Ozaki et al., 2016); C 1s at 290.84 eV in CH4 gas (as given by Wang and Chong, 2025); Ti 2p3/2 at 453.8 eV from the Fermi level in titanium (as given by the X-Ray Data Booklet), with HSE06 made to match r²SCAN on TiCl4 gas instead. ", "known_errors": "Our lab check was on OH, water and small molecules on oxides, half of them on TiO₂. r²SCAN missed 14 measured shifts between two lines of one element in one sample by 0.30 eV on average, or 11% of their mean size (HSE06 by 0.31 eV and PBEsol by 0.29 eV), and by 1.1 at most, and had the right sign in 14 of the 14 of 0.2 eV or more. It missed 4 distances between lines of unlike elements by 0.34 eV on average, or 0.16% (HSE06 by 0.26 eV and PBEsol by 0.53 eV), and by 0.5 at most. That met our own marks. A transition metal's own line in a compound is less sure: r²SCAN missed 6 measured shifts of Ti, Cr, Fe and Co between gases by 0.45 eV on average, or 18% (HSE06 by 0.30 eV). The scale of Ti is set in a metallic crystal, and carries over to other materials less well. On such scales r²SCAN's binding energies of gases were off from measurements by -0.1 to +0.1 eV for Sn, -1.2 to -0.3 eV for Ti, -1.1 to -0.3 eV for Cr, +0.3 to +0.4 eV for Fe and +0.2 to +0.9 eV for Co (at most 0.3%), and no other element was tested. A distance between such a line and another element's has that error too, and shifts between like compounds should be surer. On the molecules by which we chose the PAW files, r²SCAN's shifts differed on average from those of all-electron PySCF, whose whole core relaxes, by 0.03 eV for O (2%; 8 molecules; 0.05 eV in the final-state part alone), 0.05 eV for C (1%; 10 molecules; 0.03 eV in the final-state part alone) and 0.09 eV for Ti (3%; 3 molecules; 0.10 eV in the final-state part alone). In tests on a few insulators and semiconductors, a line moved by 0.03 eV on average and 0.16 at most with the holes twice as far apart, at the same coverage (21 holes, in PBEsol); by 0.03 eV on average and 0.10 at most with a thicker slab (9 holes, in PBEsol); by 0.01 eV on average and 0.08 at most with a finer k-mesh (15 holes, in PBEsol); by 0.03 eV on average and 0.13 at most with a cutoff of 600 eV and exact projectors (9 holes, in r²SCAN). Between our thin slabs of one compound, the distance of the substrate's own lines from each other varies by up to about 0.4 eV (0.7 in SrTiO₃). No shift of a surface species from a free molecule was checked against measurements, and such a one also has the error of the face's vacuum level. The lines are for this coverage, and include the field of the species in the other cells. In three PBEsol tests outside metals, a quarter of the coverage moved a line by 0.14 to 0.37 eV, or 14 to 27% of the species' change to the vacuum level. A line also depends on its structure: bonds 0.02 Å shorter moved one molecule's Hf 4f by 0.22 eV.", "substrate": {"about": "Its own lines are of a hole on one atom near the clean slab's middle, which is only 5 Å under its outermost atoms, moved by their initial-state shifts to the mean of that element's atoms there.", "binding_energy_eV": {"Ti 2p3/2": {"r²SCAN": 463.5, "HSE06": 463.84, "PBEsol": 463.03}, "O 1s": {"r²SCAN": 535.65, "HSE06": 535.76, "PBEsol": 535.69}}, "standard_deviation_of_those_atoms'_levels_in_r²SCAN_eV": {"Ti": 0.06, "O": 0.12}, "electronic_permittivity_in_the_slab's_middle_in_r²SCAN": 5.7, "change_of_the_vacuum_level_from_the_clean_face's_in_r²SCAN_eV": -0.59}, "lines": [{"line": "O 1s", "atom": "O1", "which_is": "O in EtCOOH, bonded to C, and to Ti of the surface", "atoms_like_it_with_itself": 1, "bond_lengths_ang": {"C": [1.26], "surface Ti": [2.01]}, "height_over_the_clean_face's_outermost_heavy_atom_ang": 0.4, "binding_energy_eV": {"r²SCAN": 537.75, "HSE06": 537.8, "PBEsol": 537.73}, "shifts": [{"from": "the substrate's own line", "eV": {"r²SCAN": 2.1, "HSE06": 2.05, "PBEsol": 2.04}, "initial-state_part_in_r²SCAN_eV": 0.52, "final-state_part_in_r²SCAN_eV": 1.58}, {"from": "free EtCOOH's O bonded to C", "eV": {"r²SCAN": -0.3, "HSE06": -0.26, "PBEsol": -0.4}, "initial-state_part_in_r²SCAN_eV": 1.55, "final-state_part_in_r²SCAN_eV": -1.85}], "in_r²SCAN": {"bader_charge_without_and_with_the_hole_e": [-1.24, -0.73], "species'_gain_of_bader_electrons_with_the_hole": 0.2, "correction_for_the_hole's_images_already_included_eV": 2.68}}, {"line": "C 1s", "atom": "C2", "which_is": "C in EtCOOH, bonded to 2 O and C", "atoms_like_it_with_itself": 1, "bond_lengths_ang": {"O": [1.26, 1.27], "C": [1.5]}, "height_over_the_clean_face's_outermost_heavy_atom_ang": 1.3, "doubt": "Its energy was slow to settle, probably as electrons drifted into a level that the hole pulls down. So every functional's value may include some or all of that transfer, and a measured line may be split, or lie higher. ", "binding_energy_eV": {"r²SCAN": 294.67, "HSE06": 295.02, "PBEsol": 294.44}, "shifts": [{"from": "free EtCOOH's C bonded to 2 O and C", "eV": {"r²SCAN": -0.3, "HSE06": -0.18, "PBEsol": -0.43}, "initial-state_part_in_r²SCAN_eV": 1.46, "final-state_part_in_r²SCAN_eV": -1.76}], "in_r²SCAN": {"bader_charge_without_and_with_the_hole_e": [1.63, 0.49], "species'_gain_of_bader_electrons_with_the_hole": 0.23, "correction_for_the_hole's_images_already_included_eV": 2.74}}, {"line": "O 1s", "atom": "O3", "which_is": "O in EtCOOH, bonded to H and C", "atoms_like_it_with_itself": 1, "bond_lengths_ang": {"H": [1.1], "C": [1.27]}, "hydrogen_bonds": ["donated to O, 1.34 Å from the H"], "height_over_the_clean_face's_outermost_heavy_atom_ang": 1.6, "binding_energy_eV": {"r²SCAN": 538.48, "HSE06": 538.52, "PBEsol": 538.43}, "shifts": [{"from": "the substrate's own line", "eV": {"r²SCAN": 2.83, "HSE06": 2.76, "PBEsol": 2.74}, "initial-state_part_in_r²SCAN_eV": 0.92, "final-state_part_in_r²SCAN_eV": 1.91}, {"from": "free EtCOOH's O bonded to H and C", "eV": {"r²SCAN": -1.52, "HSE06": -1.5, "PBEsol": -1.58}, "initial-state_part_in_r²SCAN_eV": 0.36, "final-state_part_in_r²SCAN_eV": -1.88}], "in_r²SCAN": {"bader_charge_without_and_with_the_hole_e": [-1.23, -0.7], "species'_gain_of_bader_electrons_with_the_hole": 0.2, "correction_for_the_hole's_images_already_included_eV": 2.77}}, {"line": "C 1s", "atom": "C4", "which_is": "C in EtCOOH, bonded to 3 H and C", "atoms_like_it_with_itself": 1, "bond_lengths_ang": {"H": [1.09, 1.09, 1.09], "C": [1.52]}, "height_over_the_clean_face's_outermost_heavy_atom_ang": 1.8, "binding_energy_eV": {"r²SCAN": 290.36, "HSE06": 290.41, "PBEsol": 290.28}, "shifts": [{"from": "free EtCOOH's C bonded to 3 H and C", "eV": {"r²SCAN": -0.58, "HSE06": -0.54, "PBEsol": -0.67}, "initial-state_part_in_r²SCAN_eV": 0.62, "final-state_part_in_r²SCAN_eV": -1.2}], "in_r²SCAN": {"bader_charge_without_and_with_the_hole_e": [0.03, -1.08], "species'_gain_of_bader_electrons_with_the_hole": 0.1, "correction_for_the_hole's_images_already_included_eV": 2.91}}, {"line": "C 1s", "atom": "C5", "which_is": "C in EtCOOH, bonded to 2 H and 2 C", "atoms_like_it_with_itself": 1, "bond_lengths_ang": {"H": [1.09, 1.1], "C": [1.5, 1.52]}, "height_over_the_clean_face's_outermost_heavy_atom_ang": 2.0, "binding_energy_eV": {"r²SCAN": 290.92, "HSE06": 291.02, "PBEsol": 290.86}, "shifts": [{"from": "free EtCOOH's C bonded to 2 H and 2 C", "eV": {"r²SCAN": -0.51, "HSE06": -0.45, "PBEsol": -0.59}, "initial-state_part_in_r²SCAN_eV": 0.74, "final-state_part_in_r²SCAN_eV": -1.25}], "in_r²SCAN": {"bader_charge_without_and_with_the_hole_e": [0.01, -1.07], "species'_gain_of_bader_electrons_with_the_hole": 0.13, "correction_for_the_hole's_images_already_included_eV": 2.89}}, {"line": "Ti 2p3/2", "atom": "Ti6", "which_is": "surface Ti bonded to 5 O, and to O of the species", "atoms_like_it_with_itself": 1, "bond_lengths_ang": {"O": [1.87, 1.92, 1.94, 1.95, 2.04], "species O": [2.01]}, "height_over_the_clean_face's_outermost_heavy_atom_ang": -1.5, "binding_energy_eV": {"r²SCAN": 463.69, "HSE06": 464.04, "PBEsol": 463.23}, "shifts": [{"from": "the substrate's own line", "eV": {"r²SCAN": 0.19, "HSE06": 0.2, "PBEsol": 0.19}, "initial-state_part_in_r²SCAN_eV": 0.12, "final-state_part_in_r²SCAN_eV": 0.07}], "in_r²SCAN": {"bader_charge_without_and_with_the_hole_e": [2.37, 2.16], "correction_for_the_hole's_images_already_included_eV": 2.35}}, {"line": "O 1s", "atom": "O7", "which_is": "surface O bonded to H and 2 Ti", "atoms_like_it_with_itself": 1, "bond_lengths_ang": {"H": [0.97], "Ti": [1.92, 2.58]}, "height_over_the_clean_face's_outermost_heavy_atom_ang": -0.8, "binding_energy_eV": {"r²SCAN": 536.89, "HSE06": 536.95, "PBEsol": 536.8}, "shifts": [{"from": "the substrate's own line", "eV": {"r²SCAN": 1.24, "HSE06": 1.19, "PBEsol": 1.12}, "initial-state_part_in_r²SCAN_eV": -0.02, "final-state_part_in_r²SCAN_eV": 1.26}], "in_r²SCAN": {"bader_charge_without_and_with_the_hole_e": [-1.26, -0.8], "correction_for_the_hole's_images_already_included_eV": 2.39}}, {"line": "Ti 2p3/2", "atom": "Ti8", "which_is": "surface Ti bonded to 6 O", "atoms_like_it_with_itself": 1, "bond_lengths_ang": {"O": [1.71, 1.92, 1.97, 1.99, 2.05, 2.58]}, "height_over_the_clean_face's_outermost_heavy_atom_ang": -1.5, "binding_energy_eV": {"r²SCAN": 463.08, "HSE06": 463.32, "PBEsol": 462.65}, "shifts": [{"from": "the substrate's own line", "eV": {"r²SCAN": -0.41, "HSE06": -0.52, "PBEsol": -0.39}, "initial-state_part_in_r²SCAN_eV": -0.76, "final-state_part_in_r²SCAN_eV": 0.35}], "in_r²SCAN": {"bader_charge_without_and_with_the_hole_e": [2.29, 2.1], "correction_for_the_hole's_images_already_included_eV": 2.37}}], "agreement_of_the_functionals": {"shifts_whose_sign_they_agree_on": 10, "shifts_whose_sign_they_disagree_on": 0, "their_mean_span": "0.12 eV, or 12% of the shifts' mean size"}, "clean_face's_top_atoms'_binding_energies_in_r²SCAN_eV": ["O bonded to H and Ti, 0.1 Å deep: 536.17", "O bonded to H and Ti, 0.1 Å deep: 536.97", "Ti bonded to 5 O, 1.7 Å deep: 463.21", "O bonded to 2 Ti, 0.9 Å deep: 535.73", "O bonded to 3 Ti, 1.9 Å deep: 535.79", "O bonded to 3 Ti, 3.5 Å deep: 535.63"], "structure": {"about": "In Å, with z along the outward normal. The atoms with lines are numbered, and the rest of the species and the slab's nearest atoms follow.", "cell_ang": [[11.325, 0.0, 0.0], [0.0, 11.325, 0.0], [0.0, 0.0, 25.0]], "atoms": ["O1 0.00 0.00 0.00", "C2 0.80 -0.44 0.86", "O3 0.87 -1.66 1.23", "C4 1.40 1.97 1.42", "C5 1.76 0.50 1.54", "Ti6 -0.36 0.31 -1.95", "O7 -0.55 5.50 -1.25", "Ti8 -0.39 -3.34 -1.93", "H 2.16 2.58 1.90", "H 1.32 2.27 0.38", "H 0.44 2.17 1.90", "H 2.73 0.30 1.06", "H 1.88 0.17 2.57", "H 0.30 -2.40 0.65", "H -1.46 5.59 -0.94", "O -0.24 -3.43 -0.02", "O -0.43 -1.64 -1.97", "O -0.40 2.13 -1.55", "O 1.49 0.27 -2.45", "Ti -0.37 3.81 -2.15", "O -2.24 0.28 -2.43", "H 0.02 -4.30 0.32", "O 1.51 -3.60 -2.37", "O -2.32 -3.66 -2.31", "O -0.38 0.30 -3.99", "O -0.40 -3.72 -3.95", "O -2.30 3.83 -2.46", "O 3.40 1.86 -1.39", "O 1.55 3.96 -2.39", "Ti 1.45 0.18 -4.41", "O 3.30 -1.46 -1.36", "Ti 1.48 -3.65 -4.34", "Ti -2.21 0.18 -4.40", "Ti -2.27 -3.65 -4.34", "O -0.37 3.93 -4.02", "Ti 3.40 0.17 -2.15", "O 3.54 4.56 -0.43", "Ti 3.40 3.54 -1.98"]}, "run_times": ["the ground state of a slab in VASP, in PBEsol and then r²SCAN, with its answer to a field (137 atoms): 1,468 s on 16 vCPUs (AMD EPYC).", "the ground state of a slab in VASP, in PBEsol and then r²SCAN and then HSE06 (137 atoms): 3,542 s on 16 vCPUs (AMD EPYC).", "a core hole of a slab in VASP, in PBEsol and then r²SCAN, 8 runs (137 atoms): 611 to 1,143 s each on 16 vCPUs (AMD EPYC, Intel Xeon).", "a core hole of a slab in VASP, in PBEsol and then r²SCAN and then HSE06, 8 runs (137 atoms): 1,912 to 3,715 s each on 16 vCPUs (AMD EPYC, Intel Xeon)."]}